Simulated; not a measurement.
{"formula": "FeCO3", "space_group": "R-3c", "property": "the elastic constants, and the bulk, shear and Young's moduli", "method": {"name": "small strains, starting from the crystal as relaxed in AM05", "program": "VASP 6.6.1", "run_in": "AM05", "as_run": ["VASP strained the relaxed crystal, in AM05."], "by_quantity": ["bulk modulus: AM05, Hill's mean"], "in_general": "The cell is strained slightly along each independent direction, its atoms are relaxed, and the elastic constants are read from the stresses, in the ground state's own method and magnetic order. The moduli are Hill's means for a dense polycrystal at 0 K. They say how a perfect crystal gives at first, and nothing of when it yields or breaks. Our DFT code, VASP or ABINIT gives the forces and stresses, and our own scripts fit the constants to them. Outside our DFT code they also relax the atoms, and they correct VASP's stress for its cutoff.", "caveats": ["The ground state's runs didn't search the filling of the open d or f shell, so a state of lower energy, perhaps with a gap, may have been missed."]}, "notes": ["VASP strained the relaxed crystal, in AM05."], "structure": {"cell": {"a": 4.679, "c": 14.992}, "sites": [["Fe", "6b", 0, 0, 0], ["C", "6a", 0, 0, 0.25], ["O", "18e", 0.2762, 0, 0.25]], "relaxed_in": "AM05", "starting_structure": "a measured one from the Crystallography Open Database"}, "values": {"bulk_modulus_in_GPa": 117, "shear_modulus_in_GPa": 44, "Young's_modulus_in_GPa": 117}, "notes_on_the_results": {"notes": ["Elastic constants in GPa (atoms relaxed under strains of about 2%, x along a and y in the plane of a and b): C₁₁ = 219, C₁₂ = 112, C₁₃ = 80.1, C₃₃ = 128, C₄₄ = 43.8, C₁₄ = 20.6.", "A polycrystal, by Hill's mean: bulk modulus 117 GPa, shear modulus 43.7 GPa, Young's modulus 117 GPa, Poisson's ratio 0.33."]}, "run_times": {"this_calculation": ["The learned potential PET-OMat, finite-difference Hessian to precondition DFT's relaxation, 5 runs (10 atoms): 9 to 10 s each on 4 vCPUs (AMD EPYC), summing to 49 s.", "VASP, AM05 relaxation in a fixed cell for the elastic constants, 5 runs (10 atoms, 12×12×12 k-mesh, spin-polarised): from 6.1 min (2 steps) to 86 min (4 steps) on 16 vCPUs (AMD EPYC), summing to 5.0 h.", "Together these used 79 vCPU-hours."]}}